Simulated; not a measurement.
{"material": "amorphous SiO₂/largely crystalline HfO₂ with an oxide layer of 50% Ge and 50% Lu", "family": "dipole layers between amorphous silica and largely crystalline hafnia", "design": {"dopant": "Ge", "codopant": "Lu", "share": 50}, "added_cations_1e14_per_cm2": {"Ge": 3.63, "Lu": 3.63}, "method": "Learned potentials made this structure. NEP89 quenched the two films, and PET-MAD relaxed them, and then, with every mass set to 25 u, melted the middle of the stack at 5000 K, held it at 3200 K for 4.5 ps, cooled it to 1400 K in 9 ps and then to 100 K, and relaxed it. r²SCAN at 500 eV (PAW, Γ point, dipole correction) then relaxed it for up to 12 steps, towards 0.12 eV/Å. Atoms tagged 0 stayed where the potentials put them, and those tagged 2 moved as one body. The undoped stacks' and crystalline oxides' values were calculated beforehand in the DFT code, with the same PAW files. A threshold shift is the vacuum step of a blank, which is the same stack with a layer of HfO₂, less this stack's.", "check_against_measurements": "This method missed its check: for six elements, differences between mean shifts were 0.32 V off, where 0.25 was allowed and predicting no change gives 0.44. That supports a large change's direction, and not its size. The other quantities are unchecked. No measured shift was compared for Ge. No measured shift was compared for Lu.", "limits": "There is no silicon channel, gate metal or fixed charge, and the layer was put at the interface by hand. The potentials have no explicit long-range electrostatics. PET-MAD's energies favour large dipoles more than r²SCAN's do, so it probably exaggerates differences between layers. The slab's free faces can set its gap. The melt's height is fixed by an assumed volume for each oxide, which the added thickness mostly repeats.", "note": "This is one small glass. Its step scatters from glass to glass by 0.6 to 1.2 V, depending on the layer, so only the mean of many is a prediction. A state's shares are as the DFT code divides it among the atoms, and another division would give other shares.", "zero_of_the_shifts": "The blank only adds HfO₂ to HfO₂, which should shift nothing, yet its vacuum step lies 0.26 ± 0.05 V from that of the stack with no layer, for an unknown cause. So the zero of these shifts is unsure by about that much, and those from the blank were mostly more negative than the measured ones. This layer's mean shift is negative from the blank and positive from the stack with no layer, so the calculation doesn't show which way it moves a threshold.", "threshold_shift_of_all_cells_V": {"mean": -0.124, "standard_error": 0.075, "cells": 124, "mean_from_the_stack_with_no_layer": 0.142}, "r2SCAN": {"vacuum_step_hafnia_less_silica_eV": -0.743, "slab_gap_eV": 3.457, "highest_filled_state_shares": {"O": 0.95, "Si": 0.0, "Hf": 0.05, "Ge": 0.0, "Lu": 0.0}, "lowest_empty_state_shares": {"O": 0.54, "Si": 0.0, "Hf": 0.27, "Ge": 0.17, "Lu": 0.02}, "threshold_shift_V": -0.005, "largest_force_left_eV_per_angstrom": 0.108, "dopants": {"Ge": {"effective_coordination_number": 4.2, "oxygen_bond_angstrom": 1.779, "share_of_its_oxygens_on_Si": 0.0, "share_of_its_oxygens_on_Hf": 0.73}, "Lu": {"effective_coordination_number": 4.84, "oxygen_bond_angstrom": 2.183, "share_of_its_oxygens_on_Si": 0.33, "share_of_its_oxygens_on_Hf": 0.44}}, "Si_O_Si_bridges": 45, "oxygens_on_one_Si": 6, "O_O_bonds": 0}, "structure_from_the_learned_potentials": {"cell_angstrom": [10.5, 10.5, 29.0], "elements": "O Si Si O Si Si O O O O O O O O Si Si O Si O O Si O Si O O O O O O O O O Si Si Si Si O Si O O O O O O O O O Si Si Si O O Si O Si Si Si O O Si O Si O O O O O O O O Si O O O O Hf O Hf Hf O O Hf O O Hf O O O O O O O O O Hf O O O O Hf Hf O Hf Hf Hf O O Hf O Hf O O Hf Hf Hf O Hf O Hf Hf O Hf O O O O O O O O O O O O Hf O O Hf O O Hf Hf O O O O Ge Ge O O O O Ge O Lu Lu Lu O O O O Lu Ge O O O", "tags": "0011110101001001111010101000011110000011100111111000010001011110000010012121122121112112222211121212122112222122222112121111111221211112222112121111111111111111111111", "positions_angstrom": [[3.792, 8.636, 7.662], [7.759, 6.128, 5.929], [9.711, 1.136, 9.435], [5.63, 8.747, 12.696], [0.073, 8.693, 8.954], [2.103, 9.516, 11.056], [2.529, 9.743, 5.733], [3.953, 5.184, 9.823], [0.84, 8.974, 7.536], [9.684, 7.346, 8.994], [9.82, 1.981, 8.065], [0.315, 0.647, 6.045], [1.093, 8.592, 10.211], [5.934, 2.507, 5.639], [5.158, 8.145, 8.403], [7.344, 0.535, 11.249], [1.049, 7.53, 15.467], [3.195, 1.106, 9.101], [3.963, 1.426, 12.774], [5.305, 6.587, 8.021], [0.601, 1.429, 12.052], [7.894, 6.068, 7.54], [4.724, 5.134, 11.229], [7.062, 10.428, 5.593], [6.524, 3.048, 9.703], [6.581, 5.103, 5.481], [7.075, 1.338, 7.791], [5.059, 8.904, 5.356], [7.426, 7.683, 5.52], [5.085, 8.246, 10.034], [3.132, 8.616, 11.912], [6.069, 0.537, 10.25], [7.472, 4.095, 10.551], [0.003, 4.905, 6.068], [1.467, 10.311, 6.818], [2.9, 5.617, 5.862], [6.392, 8.9, 7.661], [5.436, 4.038, 5.946], [4.024, 3.96, 12.072], [6.307, 5.18, 10.989], [8.415, 1.36, 10.356], [0.161, 3.307, 5.915], [8.515, 2.015, 5.742], [8.194, 3.713, 11.91], [1.335, 10.46, 12.128], [0.37, 1.645, 10.46], [3.102, 2.312, 10.214], [7.324, 8.721, 12.816], [6.089, 1.626, 9.033], [7.073, 1.446, 6.172], [10.377, 5.223, 7.667], [4.625, 1.343, 8.37], [3.629, 8.592, 6.026], [8.603, 4.899, 9.674], [6.535, 8.962, 6.022], [9.963, 1.967, 6.445], [4.356, 5.309, 8.286], [1.747, 2.519, 12.539], [9.2, 5.596, 5.347], [3.294, 2.513, 11.829], [3.062, 10.289, 10.018], [4.614, 8.118, 11.574], [9.708, 10.048, 9.145], [1.372, 5.433, 5.394], [4.016, 4.548, 5.275], [2.956, 5.472, 7.488], [5.168, 4.098, 7.562], [2.117, 0.875, 7.891], [9.907, 1.466, 13.117], [3.246, 7.139, 5.454], [9.157, 5.873, 8.52], [7.059, 1.167, 12.69], [4.314, 7.409, 23.725], [7.876, 9.478, 14.157], [0.817, 10.224, 23.68], [6.215, 10.054, 19.539], [4.384, 9.221, 20.106], [0.816, 3.604, 22.19], [4.317, 8.855, 22.203], [9.467, 6.522, 19.307], [6.068, 5.019, 21.708], [2.566, 4.935, 19.495], [6.709, 7.404, 15.827], [6.547, 5.958, 18.024], [4.315, 3.603, 22.192], [8.019, 2.753, 15.476], [4.856, 0.454, 18.064], [6.068, 10.269, 21.718], [0.815, 4.969, 23.665], [7.814, 10.223, 23.68], [7.818, 4.97, 23.665], [2.566, 5.018, 21.709], [8.854, 3.805, 17.77], [9.262, 5.626, 15.392], [2.59, 9.883, 19.385], [7.813, 2.165, 23.721], [1.545, 4.804, 15.219], [7.813, 7.41, 23.724], [6.769, 0.46, 15.995], [6.065, 6.265, 23.295], [6.004, 4.731, 19.467], [4.314, 2.163, 23.723], [0.816, 8.857, 22.205], [7.719, 9.042, 16.262], [8.334, 1.889, 17.433], [2.567, 2.489, 21.908], [9.566, 7.742, 21.914], [7.816, 8.856, 22.204], [9.565, 10.269, 21.724], [4.118, 2.384, 18.248], [6.065, 7.742, 21.912], [2.565, 10.27, 21.721], [9.565, 6.264, 23.295], [9.564, 1.022, 23.304], [2.565, 6.265, 23.295], [0.901, 8.9, 20.043], [9.642, 4.62, 19.449], [0.816, 2.166, 23.72], [9.565, 8.42, 19.343], [6.065, 1.018, 23.302], [4.174, 1.992, 16.123], [2.427, 8.765, 16.077], [2.96, 3.928, 17.664], [1.409, 9.909, 17.562], [0.899, 3.868, 20.13], [1.246, 2.32, 16.149], [5.951, 3.302, 18.072], [9.565, 2.49, 21.91], [4.32, 10.221, 23.677], [2.735, 1.322, 19.198], [4.317, 4.969, 23.666], [3.331, 8.496, 17.877], [9.187, 8.659, 17.456], [7.365, 0.995, 18.898], [5.009, 7.316, 17.521], [9.566, 5.018, 21.708], [6.064, 2.49, 21.909], [7.814, 3.604, 22.191], [2.566, 7.744, 21.913], [4.165, 3.681, 19.985], [8.289, 1.224, 14.241], [2.566, 1.02, 23.303], [7.777, 8.894, 20.088], [0.816, 7.41, 23.724], [6.273, 8.903, 17.795], [0.845, 5.094, 18.01], [0.374, 6.088, 14.769], [5.06, 0.459, 16.308], [7.858, 9.493, 11.502], [4.005, 9.991, 15.313], [7.781, 4.014, 20.11], [1.389, 10.454, 15.199], [1.419, 4.002, 16.744], [7.5, 7.147, 12.955], [8.46, 5.297, 13.263], [7.548, 4.885, 16.334], [2.775, 1.401, 14.527], [4.521, 6.533, 12.086], [6.571, 5.002, 14.459], [10.131, 1.383, 18.068], [4.026, 7.174, 15.773], [5.514, 6.712, 14.221], [0.468, 0.654, 16.669], [9.255, 0.41, 15.958], [10.476, 6.009, 13.109], [4.166, 6.122, 19.053]]}, "structure_after_r2SCAN": {"cell_angstrom": [10.5, 10.5, 29.0], "elements": "O Si Si O Si Si O O O O O O O O Si Si O Si O O Si O Si O O O O O O O O O Si Si Si Si O Si O O O O O O O O O Si Si Si O O Si O Si Si Si O O Si O Si O O O O O O O O Si O O O O Hf O Hf Hf O O Hf O O Hf O O O O O O O O O Hf O O O O Hf Hf O Hf Hf Hf O O Hf O Hf O O Hf Hf Hf O Hf O Hf Hf O Hf O O O O O O O O O O O O Hf O O Hf O O Hf Hf O O O O Ge Ge O O O O Ge O Lu Lu Lu O O O O Lu Ge O O O", "tags": "0011110101001001111010101000011110000011100111111000010001011110000010012121122121112112222211121212122112222122222112121111111221211112222112121111111111111111111111", "positions_angstrom": [[3.792, 8.636, 7.662], [7.759, 6.128, 5.929], [9.769, 1.128, 9.438], [5.873, 8.539, 12.652], [0.142, 8.655, 8.978], [2.212, 9.439, 11.024], [2.529, 9.743, 5.733], [3.972, 5.149, 9.821], [0.84, 8.974, 7.536], [9.698, 7.342, 9.004], [9.82, 1.981, 8.065], [0.315, 0.647, 6.045], [1.222, 8.476, 10.184], [5.934, 2.507, 5.639], [5.158, 8.145, 8.403], [7.406, 0.419, 11.181], [1.518, 7.091, 15.254], [3.202, 1.089, 9.089], [4.095, 1.294, 12.607], [5.305, 6.587, 8.021], [0.712, 1.373, 12.013], [7.894, 6.068, 7.54], [4.752, 5.063, 11.215], [7.062, 10.428, 5.593], [6.511, 3.012, 9.687], [6.581, 5.103, 5.481], [7.075, 1.338, 7.791], [5.059, 8.904, 5.356], [7.426, 7.683, 5.52], [5.13, 8.204, 10.033], [3.281, 8.627, 11.931], [6.102, 0.469, 10.217], [7.491, 4.029, 10.516], [0.003, 4.905, 6.068], [1.467, 10.311, 6.818], [2.9, 5.617, 5.862], [6.392, 8.9, 7.661], [5.436, 4.038, 5.946], [4.103, 3.877, 12.069], [6.338, 5.096, 11.012], [8.436, 1.305, 10.304], [0.161, 3.307, 5.915], [8.515, 2.015, 5.742], [8.305, 3.56, 11.782], [1.406, 10.387, 12.052], [0.428, 1.658, 10.442], [3.113, 2.299, 10.184], [7.573, 8.53, 12.631], [6.09, 1.586, 9.032], [7.073, 1.446, 6.172], [10.377, 5.223, 7.667], [4.625, 1.343, 8.37], [3.629, 8.592, 6.026], [8.594, 4.907, 9.668], [6.535, 8.962, 6.022], [9.963, 1.967, 6.445], [4.356, 5.309, 8.286], [1.866, 2.422, 12.528], [9.2, 5.596, 5.347], [3.372, 2.442, 11.792], [3.113, 10.248, 9.968], [4.732, 8.038, 11.59], [9.838, 10.035, 9.21], [1.372, 5.433, 5.394], [4.016, 4.548, 5.275], [2.956, 5.472, 7.488], [5.168, 4.098, 7.562], [2.117, 0.875, 7.891], [10.02, 1.389, 13.062], [3.246, 7.139, 5.454], [9.157, 5.873, 8.52], [7.162, 0.95, 12.667], [4.791, 6.948, 23.508], [8.229, 9.218, 13.953], [1.294, 9.762, 23.463], [6.666, 9.603, 19.354], [4.848, 8.752, 19.891], [1.293, 3.142, 21.973], [4.794, 8.394, 21.986], [9.95, 6.158, 19.099], [6.545, 4.557, 21.491], [3.033, 4.52, 19.306], [7.183, 7.068, 15.59], [6.962, 5.538, 17.796], [4.792, 3.141, 21.975], [8.201, 2.418, 15.457], [5.259, 0.001, 17.862], [6.545, 9.807, 21.501], [1.292, 4.507, 23.448], [8.291, 9.761, 23.462], [8.295, 4.508, 23.448], [3.043, 4.556, 21.492], [9.377, 3.48, 17.55], [9.747, 5.254, 15.127], [3.049, 9.475, 19.207], [8.29, 1.704, 23.504], [2.009, 4.358, 15.032], [8.29, 6.948, 23.506], [7.083, 0.046, 15.807], [6.542, 5.804, 23.078], [6.478, 4.295, 19.255], [4.791, 1.702, 23.506], [1.293, 8.395, 21.988], [8.14, 8.701, 16.082], [8.686, 1.59, 17.367], [3.044, 2.027, 21.69], [10.043, 7.281, 21.696], [8.293, 8.395, 21.986], [10.042, 9.807, 21.506], [4.572, 1.955, 18.078], [6.542, 7.28, 21.695], [3.042, 9.808, 21.503], [10.042, 5.802, 23.078], [10.041, 0.56, 23.087], [3.042, 5.803, 23.078], [1.384, 8.451, 19.847], [10.129, 4.257, 19.26], [1.293, 1.704, 23.502], [10.037, 8.056, 19.133], [6.542, 0.556, 23.084], [4.533, 1.591, 15.946], [2.799, 8.387, 15.923], [3.408, 3.484, 17.48], [1.808, 9.539, 17.423], [1.368, 3.444, 19.914], [1.594, 1.928, 16.04], [6.451, 2.835, 17.896], [10.042, 2.029, 21.692], [4.797, 9.76, 23.46], [3.198, 0.919, 19.04], [4.794, 4.507, 23.448], [3.729, 8.089, 17.695], [9.635, 8.323, 17.252], [7.745, 0.6, 18.785], [5.428, 6.921, 17.356], [10.044, 4.556, 21.49], [6.541, 2.028, 21.691], [8.292, 3.143, 21.973], [3.043, 7.282, 21.696], [4.65, 3.256, 19.778], [8.455, 0.95, 14.176], [3.043, 0.558, 23.085], [8.229, 8.442, 19.875], [1.293, 6.948, 23.507], [6.728, 8.476, 17.611], [1.355, 4.759, 17.84], [0.878, 5.653, 14.524], [5.385, 0.046, 16.107], [7.962, 9.376, 11.311], [4.32, 9.61, 15.096], [8.266, 3.59, 19.878], [1.684, 10.047, 15.073], [1.853, 3.612, 16.589], [7.832, 6.96, 12.666], [8.894, 5.145, 13.01], [8.03, 4.552, 16.111], [3.038, 1.041, 14.418], [4.56, 6.456, 12.072], [7.062, 4.733, 14.231], [10.469, 0.965, 17.974], [4.475, 6.799, 15.611], [5.927, 6.385, 14.041], [0.789, 0.265, 16.556], [9.565, 0.127, 15.825], [10.991, 5.631, 12.856], [4.617, 5.705, 18.867]]}, "run_times": ["melt and quench of 2 cells with the learned potential PET-MAD, 64 runs (166 atoms): 2,081 to 5,269 s each on 4 vCPUs (AMD EPYC, Intel Xeon).", "r²SCAN relaxation, 128 runs (166 atoms): 111 to 739 s each on 16 vCPUs (AMD EPYC, Intel Xeon).", "HSE06 single point, 4 runs (166 atoms): 415 to 2,049 s each on 16 vCPUs (AMD EPYC, Intel Xeon)."]}